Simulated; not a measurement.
{"formula": "La2IrGe3", "space_group": "P6/mmm", "property": "electric field gradients and quadrupole couplings", "method": {"name": "r²SCAN", "program": "dft", "known_error": "These runs use's own PAW data, which differ from the ground state's."}, "notes": ["The gradients are for atoms at rest. Vzz is the tensor's principal value of largest size. A coupling is the size of eQVzz/h, for the isotope's tabulated quadrupole moment Q (Stone, IAEA, INDC(NDS)-0833, 2021). A site's number counts its element's sites in the structure's order.", "Spin–orbit coupling is left out, which can move the gradients at and beside Ir. In our tests it moved some heavy elements' by next to nothing, and Bi's in Bi₂Se₃ by over half."], "caution": "Some of these results are doubtful; see the notes after them.", "structure": {"cell": {"a": 8.548, "c": 4.355}, "sites": [["La", "1a", 0, 0, 0], ["La", "3f", 0.5, 0, 0], ["Ir", "2d", "1/3", "2/3", 0.5], ["Ge", "6m", 0.1688, 0.3376, 0.5]], "relaxed_in": "r²SCAN", "starting_structure": "a guess, made by putting other elements into another crystal's structure, and relaxing or resizing it with learned potentials"}, "values": {"sites": {"La1": {"Vzz_1e21_V_per_m2": 4.83, "asymmetry": 0.0, "isotope": "139La", "quadrupole_coupling_size_MHz": 24.1, "highest_NQR_line_MHz": 5.16}, "La2": {"Vzz_1e21_V_per_m2": 8.22, "asymmetry": 0.34, "isotope": "139La", "quadrupole_coupling_size_MHz": 40.9, "highest_NQR_line_MHz": 8.67}, "Ir": {"Vzz_1e21_V_per_m2": 31.8, "asymmetry": 0.0, "Vzz_axis": "along c", "isotope": "191Ir", "quadrupole_coupling_size_MHz": 628, "highest_NQR_line_MHz": 314}, "Ge": {"Vzz_1e21_V_per_m2": 7.61, "asymmetry": 0.0, "isotope": "73Ge", "quadrupole_coupling_size_MHz": 36.1, "highest_NQR_line_MHz": 6.01}}}, "ground_state": {"method": "r²SCAN", "program": "dft", "energy_above_hull_meV_per_atom": 0, "magnetic_order": "none"}, "notes_on_the_results": {"notes": ["By Löwdin's projections in the DFT code, Ir's d orbitals hold 8.15 electrons, and dxy + dx²−y² − (dxz + dyz)/2 − dz² is −0.15, with z along the axis of Vzz. These counts move charge from anions to cations, so they compare only between sites with like neighbours, and to about 0.03 electron. A positive imbalance makes Vzz more positive, but uneven p orbitals, which aren't counted, often outweigh it.", "The gradient at Ir is less sure than the known error says.", "At La1, La2 and Ge, a coarser mesh of k-points may change the gradient by up to a quarter, or by 0.04 × 10²¹ V/m² where it is small.", "The remaining notes are on the crystal's structure and ground state.", "Learned potentials relaxed some other structures of this formula and put them higher, and DFT didn't calculate them, so one may still be lower."]}, "run_times": {"this_property": ["r²SCAN single point with electric field gradients (12 atoms, 960 k-points): 70 s on 4 vCPUs (Intel Xeon).", "r²SCAN single point with electric field gradients on a coarser k-mesh as a check (12 atoms, 432 k-points): 47 s on 4 vCPUs (Intel Xeon).", "r²SCAN single point (12 atoms, 432 k-points): 30 s on 4 vCPUs (AMD EPYC).", "Together these used 9.8 vCPU-minutes."]}}